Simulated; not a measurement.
{"formula": "Cr5(PO4)4", "space_group": "P-1", "property": "refractive index and optical absorption", "method": {"name": "r²SCAN+U by independent particles, moved to HSE06's gap, without excitons, local fields, phonons or spin–orbit coupling", "program": "dft", "known_error": "We have no test on magnets, and in our tests on 54 other crystals with direct gaps over 1.2 eV, it missed the refractive index measured below the gap by 3% on average."}, "notes": ["The onsets share the error of HSE06's gap. In our tests on 44 magnetic insulators of 3d metals, HSE06 missed the measured gap, mostly an edge of absorption, by 0.7 eV on average, and was usually too wide.", "Coordinates of k are in the reciprocal axes of the conventional cell.", "The remaining notes are on the crystal's structure and ground state.", "In our tests on oxides, the gap in r²SCAN with a U missed measured ones by 0.5 eV on average, and was about as often too wide as too narrow.", "r²SCAN+U can choose the wrong magnetic order, or give one to a crystal that really has none."], "caution": "Some of these results are doubtful; see the notes after them.", "structure": {"cell": {"a": 5.111, "b": 7.924, "c": 8.124, "alpha": 112.59, "beta": 92, "gamma": 98.46}, "sites": [["Cr", "1a", 0, 0, 0], ["Cr", "2i", 0.1127, 0.2556, 0.7659], ["Cr", "2i", 0.3711, 0.5874, 0.3476], ["P", "2i", 0.1296, 0.1941, 0.4193], ["P", "2i", 0.3606, 0.6939, 0.9711], ["O", "2i", 0.044, 0.0039, 0.2635], ["O", "2i", 0.0941, 0.7487, 0.4552], ["O", "2i", 0.1971, 0.6556, 0.1137], ["O", "2i", 0.2656, 0.8358, 0.9149], ["O", "2i", 0.2354, 0.3363, 0.3482], ["O", "2i", 0.3356, 0.1759, 0.5579], ["O", "2i", 0.3248, 0.504, 0.8024], ["O", "2i", 0.3419, 0.2519, 0.9611]], "relaxed_in": "r²SCAN+U (U = 1 eV on Cr)", "starting_structure": "a calculated one from the Materials Project"}, "values": {"refractive_index_at_long_wavelengths": 1.76, "electronic_permittivity": 3.11, "refractive_index_at_589_nm": 1.8, "refractive_index_at_589_nm_by_polarisation": {"at 40° from b": 1.77, "at 40° from a": 1.79, "at 43° from c": 1.85}, "birefringence_at_long_wavelengths": 0.059, "birefringence_at_589_nm": 0.08, "abbe_number": 18, "onset_of_direct_absorption_at_1_per_μm_eV": 2.81, "onset_above_band_gap_eV": 0.01, "onset_of_direct_absorption_at_10_per_μm_eV": 5.25, "direct_absorption_at_589_nm_per_μm": 0, "efficiency_of_an_ideal_solar_cell_0.5_μm_thick_by_direct_absorption_percent": 4.7}, "ground_state": {"method": "r²SCAN+U", "program": "dft", "energy_above_hull_meV_per_atom": 45, "magnetic_order": "ferrimagnetic", "kind_of_order_is_decided_in_this_method": false}, "notes_on_the_results": {"notes": ["Every transition is moved up by 1.47 eV, which makes the least direct gap 2.81 eV, as in HSE06. That is also its band gap, to within 0.02 eV.", "The transition across r²SCAN+U's least direct gap, at a point near k = (−0.38, 0.35, 0.11), is weak: its Kane energy 2|p|²/m is 0.01 eV, as a mean over polarisations. No transition at that point up to 3.0 eV higher has a mean Kane energy of 1 eV.", "Some polarisation reaches 1 per μm at 2.81 eV, but from 3.03 to 3.23 eV none does, and only at 3.38 eV do they all. The first polarisation lies at 24° from a and the last at 31° from a, 37° apart. In between, the strongest absorption falls back to 0.00 per μm, at 3.12 eV.", "Up to 10 eV, the mean ε₂, smoothed, has peaks of 0.38 at 4.4 eV, 0.53 at 5.3 eV and 2.6 at 9.3 eV.", "Sunlight (AM1.5G) offers 3.1 mA/cm² above the band gap of 2.80 eV, of which a film 500 nm thick on a mirror, with no reflection at its front, absorbs 2.1. With only the radiative loss of a perfect absorber with that gap, a film's efficiency would be 4.7%. That is as uncertain as the absorption near the edge.", "The shift exceeds the gap that it corrects, so the strength of the absorption near the edge is uncertain. Where that absorption is strong, the index is uncertain too, even at long wavelengths. In a magnet one shift for all transitions is crude, and those within an ion's own shell, which colour many such crystals, are missing. Its magnetic order, with its orbitals, has less symmetry than the given structure, and so adds to any difference between polarisations. Domains, or warmth, would average that part out.", "A weaker band lies below the main absorption, and the onset at 1 per μm may be either's.", "The remaining notes are on the crystal's structure and ground state.", "The magnetic order is undecided, since the lowest states are too close to rank with confidence.", "The gap depends on the order: in r²SCAN+U and on the same k-points, another state, with opposed spins and no net moment, has a gap that is 0.06 eV narrower.", "In its magnetic order, a distortion shifts atoms by up to 0.01 Å, which is averaged out in the structure that is given."]}, "run_times": {"this_property": ["HSE06 single point with band energies (25 atoms, 36 k-points, bands at 9 k-points, spin-polarised): 3.2 min on 16 vCPUs (AMD EPYC).", "r²SCAN+U single point with independent-particle optics, 2 runs (25 atoms, 160 k-points, spin-polarised): 3.5 min (1 k-point for the optics, 57 empty bands) and 20 min (93 empty bands) on 16 vCPUs (AMD EPYC).", "Together these used 7.1 vCPU-hours."]}}